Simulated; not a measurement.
{"formula": "C4H16ClN8NpO6", "space_group": "C2/c", "property": "magnetic ordering temperature, exchange couplings and magnons", "method": {"name": "r²SCAN+rVV10 fit to collinear orders' energies, with a classical Monte Carlo", "program": "The DFT code and UppASD 6.0.2", "known_error": "Our tests had too few crystals with such spins to give its error."}, "notes": ["These values belong to the calculated collinear order, which may well not be the real one, and another order would have others.", "The couplings are from the energies of collinear orders, with the relaxed crystal held. 13 runs were made, in cells of up to 144 atoms. The k-meshes have 8 to 18 points.", "The remaining notes are on the crystal's structure and ground state.", "A partly filled 5f shell has several states in r²SCAN, and a calculation can end in one that is up to 0.1 eV per atom above the lowest, with another gap and another ranking of the magnetic orders.", "The ground state's moments on neptunium are the spins alone, without the orbital moments that spin–orbit coupling brings. The real moments on neptunium, and their order, may be quite different, or they may vanish.", "r²SCAN puts the filled 5f levels of neptunium too high and the empty ones too low, so the real gap may be much wider than r²SCAN's.", "With spin–orbit coupling a gap in r²SCAN+rVV10 is usually too narrow, so it needn't be nearer the real one than the gap without.", "r²SCAN+rVV10 can choose the wrong magnetic order, or give one to a crystal that really has none."], "caution": "The crystal's structure or ground state is in some doubt; see the notes after the results.", "structure": {"cell": {"a": 10.144, "b": 12.137, "c": 11.448, "beta": 101.53}, "sites": [["Np", "4e", 0, 0.216, 0.25], ["C", "8f", 0.0762, 0.3397, 0.9964], ["C", "8f", 0.1209, 0.0353, 0.6718], ["O", "8f", 0.0567, 0.0537, 0.1452], ["O", "8f", 0.1096, 0.2744, 0.0837], ["O", "8f", 0.1641, 0.2149, 0.3512], ["N", "8f", 0.0512, 0.3725, 0.5405], ["N", "8f", 0.1337, 0.1068, 0.586], ["N", "8f", 0.1701, 0.3792, 0.9396], ["N", "8f", 0.1772, 0.0597, 0.7851], ["H", "8f", 0.0747, 0.4271, 0.6082], ["H", "8f", 0.0752, 0.0942, 0.5044], ["H", "8f", 0.1205, 0.3521, 0.4922], ["H", "8f", 0.1401, 0.4294, 0.8684], ["H", "8f", 0.1743, 0.0023, 0.848], ["H", "8f", 0.1827, 0.1794, 0.6052], ["H", "8f", 0.2399, 0.1247, 0.8063], ["H", "8f", 0.2575, 0.337, 0.9453], ["Cl", "4e", 0, 0.4513, 0.25]], "relaxed_in": "r²SCAN+rVV10", "starting_structure": "a measured one from the Crystallography Open Database"}, "values": {"curie_temperature_K": null}, "ground_state": {"method": "r²SCAN+rVV10", "program": "dft", "energy_above_hull_meV_per_atom": 26, "magnetic_order": "ferromagnetic", "kind_of_order_is_decided_in_this_method": false}, "notes_on_the_results": {"notes": ["Because of the f moments of Np, none of the figures below is given as a value.", "They are fitted to E = −Σ J e·e over pairs of unit vectors, so a positive J favours parallel spins. There are 5 couplings, out to 9.0 Å, which take in those of longer bonds. Of the couplings, 2 are too small to tell from none, and taken as none. The fit misses the energies by 0.00 meV per spin, where those energies span 0.03 meV per spin. The spins are Np 2.0 μB, by the orders' net moments. Spin–orbit coupling is left out, and the functional describes the f moments of Np badly, so what follows may be far from the truth.", "No coupling reaches 0.01 meV, so its spins are as good as free, and there are no values.", "The remaining notes are on the crystal's structure and ground state.", "Its volume ends 5% smaller than in the measured structure from which it began. The calculation leaves out thermal and zero-point expansion.", "The magnetic order is undecided, since the lowest states are too close to rank with confidence.", "The magnetic order is in doubt, since the runs that ranked the orders may have filled the orbitals differently."]}, "run_times": {"this_property": ["r²SCAN+rVV10 single point, 13 runs (spin-polarised): from 84 s (72 atoms, 18 k-points) to 7.1 min (144 atoms, 12 k-points) on 16 vCPUs, summing to 51 min."]}}